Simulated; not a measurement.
{"formula": "EuTiO3", "space_group": "Pm-3m", "property": "relaxed structure and ground state", "method": {"name": "PBEsol", "program": "VASP 6.6.1", "in_general": "The crystal is relaxed with density functional theory in VASP, a plane-wave PAW code, using PBEsol, a GGA functional, with spin. DFT starts from a learned potential's guess (PET-MAD or PET-OMat) where that lies near the starting structure, and from the starting structure too where the guess goes far. A few collinear magnetic orders are tried wherever a moment survives, and the relaxation keeps the starting symmetry unless such an order lowers it. All this is at 0 K, for perfectly ordered crystals, without zero-point energy, spin–orbit coupling, a Hubbard U or long-range dispersion forces. VASP gives the energies, forces and stresses, and our own optimiser moves the atoms and the cell, with the stress corrected for the finite cutoff.", "caveats": ["The ground state's runs didn't search the filling of the open d or f shell, so a state of lower energy, perhaps with a gap, may have been missed."]}, "caution": "Some of these results are doubtful; see the notes after them.", "values": {"volume_Å3_per_atom": 11.65, "density_g_per_cm3": 7.06, "formation_energy_eV_per_atom": -3.264, "band_gap_eV": 0.0, "magnetic_order": "antiferromagnetic", "net_spin_moment_μB_per_formula_unit": 0.0, "largest_atomic_spin_moment_μB": 6.58}, "structure": {"cell": {"a": 3.877}, "sites": [["Eu", "1a", 0, 0, 0], ["Ti", "1b", 0.5, 0.5, 0.5], ["O", "3c", 0, 0.5, 0.5]], "relaxed_in": "PBEsol", "starting_structure": "a measured one from the Crystallography Open Database", "before_relaxation": {"space_group": "Pm-3m", "cell": {"a": 3.905}, "sites": [["Eu", "1a", 0, 0, 0], ["Ti", "1b", 0.5, 0.5, 0.5], ["O", "3c", 0, 0.5, 0.5]]}}, "measured": ["Measured at an unlisted temperature: a = 3.905 Å (Brous et al., Acta Crystallographica 6, 67, 1953; COD 2310755). The relaxed volume is 2.1% smaller."], "notes_on_the_results": {"notes": ["Relaxed EuTiO₃: space group Pm-3m, 5 atoms in the primitive cell, 11.65 Å³ per atom, 7.06 g/cm³", "Neighbours: Eu has 12 O at 2.74 Å [EuO₁₂ cuboctahedron]. Ti has 6 O at 1.94 Å [TiO₆ octahedron]. O has 2 Ti at 1.94 Å (180° apart) and 4 Eu at 2.74 Å. The shortest Eu–Ti distance is 3.36 Å, Eu–Eu 3.88 Å and Ti–Ti 3.88 Å.", "Formation energy: −3.264 eV per atom, from hcp Eu (space group P6_3/mmc, ferromagnetic in PBEsol; PBEsol puts this form 12 meV per atom lower than bcc Eu), ω-Ti (space group P6/mmm; PBEsol puts this form 14 meV per atom lower than hcp Ti) and O₂ molecules.", "Magnetism: undecided, since the lowest states are too close to rank with confidence. One has a net moment of 6.8 μB per formula unit, and the results here are for another, which is antiferromagnetic, with no net moment. Spins are opposed in all of the Eu–Eu pairs at 3.88 Å and in none at 5.48 Å. The spins form alternating (111) layers, 2.2 Å apart. The pairs that O bridges at over 140° are Eu–O–Eu at 5.48 Å (180°), all parallel. The moments within atomic spheres, whose radii are about 0.4 of each atom's shortest bond and so grow with it, are Eu ±6.58 μB.", "This is the lowest state found from 16 collinear starts. On the structure relaxed from parallel spins, rougher runs with fewer k-points give the states these energies in meV per Eu, by the share of Eu–Eu pairs that are opposed: this order (all at 3.88 Å and none at 5.48 Å), −5.7; parallel, 0; 2/3 at 3.88 Å and 2/3 at 5.48 Å, +5.4; 1/3 at 3.88 Å and 2/3 at 5.48 Å, +6.0. With the full k-points, and relaxed only where that promised a gain, this state lies 6.3 meV per Eu below parallel spins. This order promised next to none, so its structure is the one to which the parallel start relaxed.", "Band gap (PBEsol): none, as the valence and conduction bands overlap, by at least 0.04 eV. The density of states at the Fermi level, averaged over about 0.1 eV, is 0.57 per eV per atom. But PBEsol puts europium's filled 4f states too high, which often closes a gap. The electrons here nearly fill whole bands, so the real crystal may well be a semiconductor."], "on_the_method": {"caveats": ["The density of states at the Fermi level, averaged over about 0.1 eV, is 0.57 per eV per atom. But PBEsol puts europium's filled 4f states too high, which often closes a gap."]}}, "run_times": {"this_calculation": ["VASP, PBEsol single point, 22 runs (spin-polarised): from 14 s (5 atoms, 128 k-points, light settings) to 1.8 min (5 atoms, 256 k-points, light settings) on 16 vCPUs, summing to 14 min.", "VASP, PBEsol single point, 3 runs (20 atoms, 64 k-points, spin-polarised, light settings): 2.4 to 2.7 min each on 32 vCPUs (AMD EPYC), summing to 7.6 min.", "The learned potential PET-OMat, finite-difference Hessian to precondition DFT's relaxation (5 atoms): 10 s on 4 vCPUs (Intel Xeon).", "VASP, PBEsol relaxation (5 atoms, 500 k-points, spin-polarised, 3 steps): 62 s on 16 vCPUs (Intel Xeon).", "VASP, PBEsol single point with band energies (10 atoms, 432 k-points, bands at 45 k-points, spin-polarised): 10 min on 16 vCPUs (Intel Xeon).", "Together these used 11 vCPU-hours."]}}